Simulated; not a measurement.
{"formula": "ScRhPtGa", "space_group": "I-4m2", "property": "Bader charges", "method": {"name": "r²SCAN, with Bader's analysis of the density", "program": "our DFT code", "known_error": "In our tests on over 100 crystals, our DFT code's and VASP's mean charges of an element differed by 0.01 e in the median, and by about 0.3 e at most, in perchlorates, where our DFT code's match a calculation with all the electrons."}, "notes": ["A Bader charge is not an oxidation state: in a salt it's usually smaller, and in an alloy it also counts how the atoms share the space.", "Our own script averages the atoms' charges, and gives any maximum of the density on a bond between two like atoms of a non-metal or metalloid to those atoms.", "Electrons between the atoms, as in an electride, count as an atom's unless the density has a maximum there.", "The values leave out spin–orbit coupling."], "structure": {"cell": {"a": 4.168, "c": 7.072}, "sites": [["Sc", "2a", 0, 0, 0], ["Rh", "2c", 0, 0.5, 0.25], ["Pt", "2d", 0, 0.5, 0.75], ["Ga", "2b", 0, 0, 0.5]], "relaxed_in": "r²SCAN", "starting_structure": "a calculated one from the Alexandria database"}, "values": {"mean_charges_e": {"Sc": 1.62, "Rh": -0.76, "Pt": -1.27, "Ga": 0.41}, "mean_basin_volumes_Å3": {"Sc": 9.3, "Rh": 18.2, "Pt": 21.1, "Ga": 12.8}}, "ground_state": {"method": "r²SCAN", "program": "our DFT code", "energy_above_hull_meV_per_atom": 31, "magnetic_order": "none"}, "run_times": {"this_property": ["Our DFT code, r²SCAN single point with Bader charges (4 atoms, 3,456 k-points): 28 s on 4 vCPUs (AMD EPYC)."]}}